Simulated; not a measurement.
{"fragment": "Ru(CH3)Cl(CO)3", "formula": "RuC4H3O3Cl", "face": "RuAl(100)", "about": "Part of a network of reactions for the thermal atomic layer deposition of RuAl on itself. The slab was cut from the crystal at rev-vdW-DF2's lattice (a = 2.993 Å), and is 8.8 Å thick, with its lowest 57% of atoms held and Al outermost. In rev-vdW-DF2 it had the lowest surface energy of 8 endings of 5 low-index faces that aren't polar, each in its smallest cell, at chemical potentials midway between those of the film's equilibria with its two neighbouring solids. In rev-vdW-DF2's tests of this slab with Cl, CO and an adatom, a finer k-mesh than the energies' moved an energy of adsorption by up to 0.02 eV (0.9%), a wider cell (where the site was the same) by 0.02 eV (0.9%), and more held layers by 0.02 eV (1.2%), where the percentages are of those energies' mean size.", "method": "Plane-wave PAW DFT. rev-vdW-DF2 made the structures and vibrations, from starts that learned potentials proposed, and r²SCAN+rVV10, optB88-vdW and RPBE are single points on those structures. optB88-vdW is close kin to rev-vdW-DF2, so their agreement shows little, and RPBE has no dispersion, so it binds large fragments too weakly. A star marks what is adsorbed. Each fragment is alone in its cell on a clean face, where a film that grows is crowded and rough. Energies are electronic, with no zero-point energy unless they say so. The slab is Al48Ru36, with its lowest 48 atoms held, in a cell of 1.07 nm² by 27.5 Å, with a dipole correction. Its k-mesh is 2×2 shifted for structures and 3×3 for energies, which are extrapolated from a Gaussian smearing of 0.2 eV. Each energy had a search for lower electronic states. rev-vdW-DF2's also tested for a magnet, and the other methods have spin only where it found one. Free molecules and solids were relaxed in rev-vdW-DF2 too, in cells and meshes of their own, and each method has one cutoff for them and the slab. Atoms count as bonded within 1.22 times the sum of their covalent radii plus 0.1 Å, and hollows of different stacking aren't told apart. Wavenumbers are with the slab held still, so by the reduced mass the stretch of a bond to one of its atoms is too low, by up to about half where that atom is much the lighter.", "search": "The learned potential PET-MAD relaxed 112 starts, which were made by docking it at random sites. It then tried 96 changes to the lowest. Another learned potential relaxed 144 more starts. DFT relaxed 5 of the proposed structures.", "known_errors": ["Against 9 binding energies of H, O and small molecules on Ru, Rh and Ir, derived from measurements, the mean absolute error was 0.33 eV (29% of the mean size) in rev-vdW-DF2, 0.49 (43%) in r²SCAN+rVV10, 0.33 (29%) in optB88-vdW and 0.29 (25%) in RPBE. In rev-vdW-DF2, all of them were too strong. RPBE's error is mostly that of NH₃ and two alkanes, which it binds too weakly or not at all. In rev-vdW-DF2, 7 differences between them of over 0.2 eV (0.61 on average) were 25% off, and 100% had the right sign. So rev-vdW-DF2 missed our pass mark (0.2 eV and 25%, with differences under 50% off and 85% right in sign). Trends between faces are barely tested. No measured case had a halogen, a precursor or a large ligand, or was on Mo or a compound.", "In all 26 whole reactions that were checked against tabulated enthalpies (of metal halides, carbonyls and RuO₄), all four methods put the way from the gaseous precursor to the film too far uphill, by a mean 1.6 to 1.9 eV a molecule (47% to 57% of the mean size). Their spread doesn't show this error, and how it's shared among the steps is unknown.", "A random 75 early fragments were searched again, about three times as hard and from another seed. In rev-vdW-DF2 that found a state over 0.1 eV lower (3% of a mean formation energy) in 6 of them, by at most 0.8 eV. The larger ones among them had had about 50 to 65 starts on PET-MAD, where later ones have 112."], "first_starts_that_became_something_else_on_PET-MAD": {"Ru(CH3)(CO)3* + Cl*": 13, "Ru(CH3)Cl(CO)2* + CO*": 9, "Ru(OCCO)(CH3)Cl(CO)*": 2, "RuCl(CO)3* + CH3*": 2, "others": 2}, "formation_energy_eV": {"reaction": "Ru(solid) + 4 CH4(g) + 3 H2O(g) + HCl(g) → Ru(CH3)Cl(CO)3* + 10 H2(g)", "rev-vdW-DF2": 3.78, "r²SCAN+rVV10": 4.53, "optB88-vdW": 3.25, "RPBE": 5.17, "range": "1.92 eV, 46% of their mean size (1.28 eV without RPBE)", "signs": "agree"}, "in_rev-vdW-DF2": {"bonded": "Ru to 1 Al; O to 1 Al (×2); Cl to 1 Al", "bonds_to_the_slab_Å": {"Ru1–Al(s)": [2.78], "O7–Al(s)": [2.21], "O11–Al(s)": [2.08], "Cl12–Al(s)": [2.32]}, "own_bonds_Å": {"Ru1–C2": 2.19, "Ru1–C6": 1.88, "C6–O7": 1.18, "Ru1–C8": 1.96, "C8–O9": 1.15, "Ru1–C10": 1.81, "C10–O11": 1.21, "Ru1–Cl12": 2.61}, "bader_charge_e": -1.81, "bader_charges_e": {"Ru1": 0.6, "C2": -0.24, "C6": 0.81, "O7": -1.27, "C8": 0.94, "O9": -1.11, "C10": 0.66, "O11": -1.3, "Cl12": -0.77}, "work_function_eV": {"clean": 3.36, "with_it": 4.25}, "largest_move_of_a_slab_atom_Å": 0.18, "poses_and_their_eV_above_it_on_the_structures_mesh": [["Ru to 1 Al; O to 1 Al (×2); Cl to 1 Al", 0.0], ["Ru to 1 Al; O to 1 Al; Cl to 1 Al", 0.01], ["Ru to 2 Al; C to 1 Al; C to 2 Al and 1 Ru; O to 1 Al; Cl to 1 Al", 0.07]], "structure_Å": "Ru1 0.00 0.00 2.95; C2 1.83 -1.20 2.90; H3 1.78 -2.02 2.15; H4 2.07 -1.71 3.85; H5 2.65 -0.50 2.66; C6 -1.55 1.02 2.66; O7 -2.55 1.52 2.26; C8 0.29 0.13 4.88; O9 0.30 0.05 6.03; C10 -0.90 -1.48 2.43; O11 -1.56 -2.45 2.14; Cl12 1.48 2.10 2.48; Al(s) -0.16 -0.21 0.18; Al(s) -2.67 1.46 0.05; Al(s) -1.82 -2.69 0.09; Al(s) 1.47 2.26 0.17"}, "doubts": ["Some of these results are doubtful; see the notes after them."], "notes_on_the_results": {"doubts": ["In DFT 2 of its 5 starts didn't stay whole, and the lowest of those became Ru(CH3)(CO)3* + Cl*, so this minimum may be a high and short-lived one, whose energy is no guide to how strongly the face binds it."]}, "run_times": ["a search for a fragment's poses with the learned potential PET-MAD (96 atoms): 847 s on 16 vCPUs (AMD EPYC).", "relaxations with a learned potential, and not DFT (96 atoms): 33 s on one shared H100.", "rev-vdW-DF2 relaxation of a slab, 6 runs (84 to 96 atoms): 28 to 281 s each on 16 vCPUs (AMD EPYC).", "rev-vdW-DF2 single point on a slab, with a search for lower electronic states, 4 runs (84 to 96 atoms): 16 to 387 s each on 16 vCPUs (AMD EPYC, Intel Xeon).", "r²SCAN+rVV10 single point on a slab, with a search for lower electronic states, 2 runs (84 to 96 atoms): 105 to 482 s each on 16 vCPUs (AMD EPYC, Intel Xeon).", "optB88-vdW single point on a slab, with a search for lower electronic states, 2 runs (84 to 96 atoms): 30 to 81 s each on 16 vCPUs (AMD EPYC, Intel Xeon).", "RPBE single point on a slab, with a search for lower electronic states, 2 runs (84 to 96 atoms): 25 to 38 s each on 16 vCPUs (AMD EPYC).", "rev-vdW-DF2 force constants of an adsorbate by finite differences in the DFT code, 2 runs (96 atoms): 554 to 2,443 s each on 16 vCPUs (AMD EPYC, Intel Xeon)."]}